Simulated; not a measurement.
{"formula": "CsCu2OsCl8", "space_group": "C2/m", "property": "band gap", "method": {"name": "HSE06, without phonons or spin–orbit coupling", "program": "dft", "known_error": "In our one test on a magnet of a 4d or 5d metal HSE06's gap was about 2 eV wider than the measured one, and in 44 magnetic insulators of 3d metals it missed by 0.7 eV on average."}, "notes": ["The least direct gap is taken within one spin.", "HSE06's band edges were sought on its k-mesh, at points where the ground state's bands lie at or near their edges, and where its own levels pointed to a narrower gap. So a place that symmetry doesn't fix is usually taken from those bands, and is only rough.", "HSE06 with spin–orbit coupling isn't set up here for magnets.", "Spin–orbit coupling, which is left out, may change this gap.", "Coordinates of k are in the reciprocal axes of the conventional cell.", "The remaining notes are on the crystal's structure and ground state.", "r²SCAN binds monovalent Cu in halides too weakly against divalent Cu and the metal, by 0.3 to 0.5 eV for each Cu atom in our tests against measurement. So it makes the real CuCl, CuBr and CuI unstable, and halides with less Cu too stable.", "Without a U, r²SCAN+rVV10 can turn an insulating oxide or halide with moments into a metal.", "The magnetic orders were compared without spin–orbit coupling, which is strong on Os, and can change which is lowest.", "r²SCAN+rVV10 can give a metal moments that are too large, or that the real one lacks, and can choose the wrong order."], "caution": "The crystal's structure or ground state is in some doubt; see the notes after the results.", "values": {"band_gap_eV": 0.56, "gap_type": "indirect", "valence_top_at": "zone-boundary point k = (0.5, 0.5, −0.5)", "conduction_bottom_at": "near k = (0, 0.5, 0)", "least_direct_gap_eV": 0.61, "least_direct_gap_at": "near k = (0, 0.5, 0)", "band_gap_with_spin_orbit_eV": null}, "structure": {"cell": {"a": 11.42, "b": 6.718, "c": 8.371, "beta": 104.8}, "sites": [["Cs", "2a", 0, 0, 0], ["Cu", "4i", 0.4906, 0, 0.1855], ["Os", "2c", 0, 0, 0.5], ["Cl", "4i", 0.1714, 0, 0.4055], ["Cl", "4i", 0.3502, 0, 0.9216], ["Cl", "8j", 0.0893, 0.2456, 0.6921]], "relaxed_in": "r²SCAN+rVV10", "starting_structure": "a calculated one from the Alexandria database"}, "ground_state": {"method": "r²SCAN+rVV10", "program": "dft", "energy_above_hull_meV_per_atom": 104, "band_gap_eV": 0.0, "band_gap_with_spin_orbit_eV": 0.0, "magnetic_order": "ferromagnetic"}, "notes_on_the_results": {"notes": ["Both edges belong to the minority spin.", "The structure was relaxed as a metal's, since r²SCAN+rVV10 leaves it no gap.", "The remaining notes are on the crystal's structure and ground state.", "The crystal's strongest bonds, judged by their lengths, formed layers before its relaxation, and now form a three-dimensional network."]}, "run_times": {"this_property": ["HSE06 single point with band energies, 2 runs (12 atoms, 48 k-points, spin-polarised): 80 s (bands at 7 k-points) and 1.7 min (bands at 11 k-points) on 16 vCPUs (Intel Xeon).", "HSE06 single point with band energies (12 atoms, 48 k-points, bands at 11 k-points, spin-polarised): 1.8 min on 32 vCPUs (Intel Xeon).", "PBEsol+U single point, 6 runs (12 atoms, 15 k-points, spin-polarised): 8 to 17 s each on 4 vCPUs (Intel Xeon), summing to 81 s.", "PBEsol+U search for the lowest filling of the orbitals (12 atoms, 15 k-points, spin-polarised, light settings): 91 s on 4 vCPUs (Intel Xeon).", "Together these used 2.0 vCPU-hours."]}}